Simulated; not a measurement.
{"formula": "YCo4Ga8", "space_group": "I4/mmm", "property": "plasma frequency and Fermi velocity", "method": {"name": "r²SCAN", "program": "The DFT code and BoltzTraP2 26.3.1", "known_error": "In our tests on 28 metals, its plasma frequencies missed the measured ones by 13% in the median and were mostly too high, most of all in the magnets Fe and FeSn, at 1.7 and 2.6 times the measured."}, "notes": ["BoltzTraP2 interpolated the bands from 1728 irreducible k-points. The sums over the Fermi surface are at 300 K, without spin–orbit coupling, averaged over magnetic domains. The plasma frequency is Drude's, unscreened. All electrons are taken to have one mean free path λ, which isn't calculated. Correlations that make electrons heavier are left out.", "These are the figures of the magnetic order that is given, and can change much with that order.", "The remaining notes are on the crystal's structure and ground state.", "r²SCAN puts the magnetic metals Cr, Fe and Co too low in energy beside many of their compounds, so one that has been made can seem unstable, most of all where that element is among its competing phases.", "r²SCAN can give a metal moments that are too large, or that the real one lacks, and can choose the wrong order."], "caution": "The crystal's structure or ground state is in some doubt; see the notes after the results.", "values": {"plasma_frequency_eV": 2.6, "rms_fermi_velocity_1e5_m_per_s": 2.9, "resistivity_times_mean_free_path_1e-16_ohm_m2": 22.6, "lowest_plasma_frequency_eV": 2.4, "highest_plasma_frequency_eV": 2.69, "resistivity_times_mean_free_path_along_best_axis_1e-16_ohm_m2": 21.5, "resistivity_times_mean_free_path_along_worst_axis_1e-16_ohm_m2": 25.1}, "structure": {"cell": {"a": 8.541, "c": 5.06}, "sites": [["Y", "2a", 0, 0, 0], ["Co", "8f", 0.25, 0.25, 0.25], ["Ga", "8i", 0.343, 0, 0], ["Ga", "8j", 0.2784, 0.5, 0]], "relaxed_in": "r²SCAN", "starting_structure": "a calculated one from the Alexandria database"}, "ground_state": {"method": "r²SCAN", "program": "dft", "energy_above_hull_meV_per_atom": 43, "magnetic_order": "antiferromagnetic", "kind_of_order_is_decided_in_this_method": false}, "notes_on_the_results": {"notes": ["The plasma frequency is 2.69 eV in the ab plane and 2.40 along c, with a root mean square of 2.60. On their own k-mesh, these sums have 0.44 states per eV and atom at the Fermi level.", "The resistivity times λ is 21.5 × 10⁻¹⁶ Ω m² in the ab plane and 25.1 along c, with a harmonic mean of 22.6.", "The remaining notes are on the crystal's structure and ground state.", "The magnetic order is undecided, since the lowest states are too close to rank with confidence.", "In its magnetic order, a distortion strains the crystal by up to 0.4% and shifts atoms by up to 0.02 Å, which is averaged out in the structure that is given."]}, "run_times": {"this_property": ["r²SCAN single point with band energies, 14 runs (26 atoms, 250 k-points, spin-polarised): from 79 s (bands at 48 k-points) to 5.3 min (bands at 271 k-points) on 16 vCPUs, summing to 50 min.", "BoltzTraP2, band interpolation and Boltzmann transport, 5 runs (26 atoms, 22 bands): from 6 s (48 irreducible k-points) to 29 s (1,728 irreducible k-points) on 4 vCPUs (AMD EPYC), summing to 58 s.", "Together these used 13 vCPU-hours."]}}